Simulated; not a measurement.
{"formula": "BaLa2F8", "space_group": "C2/m", "property": "spin–orbit splittings at the band edges", "method": {"name": "r²SCAN with spin–orbit coupling", "program": "dft", "known_error": "In our tests on 11 semiconductors with no atom heavier than tellurium, r²SCAN's split-off energies were typically 5% under the measured ones (in Carrier and Wei, arXiv:cond-mat/0403409), while its gaps are usually too narrow, and its spin splittings have had only one test against measurement (Sakano et al., arXiv:1205.3005)."}, "notes": ["The bands, and so the gap, were made self-consistent with spin–orbit coupling, with no atom moved.", "The crystal has an inversion, which with time reversal keeps every level twofold, so no band's spins are split.", "The remaining notes are on the crystal's structure and ground state.", "The gap of a halide in r²SCAN is typically 25 to 35% too narrow, by our tests."], "values": {"r²SCAN_gap_without_the_coupling_eV": 6.72, "r²SCAN_gap_with_the_coupling_eV": 6.7, "valence_top_at": "Γ", "conduction_bottom_at": "Γ", "valence_spin_splitting_meV": 0, "valence_spin_splitting_coefficient_α_eV_Å": 0, "conduction_spin_splitting_meV": 0, "conduction_spin_splitting_coefficient_α_eV_Å": 0}, "structure": {"cell": {"a": 11.562, "b": 7.504, "c": 4.27, "beta": 104.25}, "sites": [["Ba", "2a", 0, 0, 0], ["La", "4i", 0.329, 0, 0.6072], ["F", "4i", 0.225, 0, 0.0341], ["F", "4i", 0.4462, 0, 0.2034], ["F", "8j", 0.1344, 0.1915, 0.4671]], "relaxed_in": "r²SCAN", "starting_structure": "a calculated one from the Alexandria database"}, "ground_state": {"method": "r²SCAN", "program": "dft", "energy_above_hull_meV_per_atom": 95, "magnetic_order": "none"}, "notes_on_the_results": {"notes": ["Without the coupling, neither edge is a threefold level that lies clear of the other bands, so no split-off energy is given.", "The remaining notes are on the crystal's structure and ground state.", "Another structure of this formula, one built by analogy with a form of BaY₂F₈, in space group C2/m too but with its atoms arranged differently, lies 56 meV per atom below the crystal."]}, "run_times": {"this_property": ["r²SCAN+SOC single point with band energies (11 atoms, 50 k-points, with a search for the band edges over many further k-points): 26 s on 16 vCPUs (Intel Xeon)."]}}